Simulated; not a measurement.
{"formula": "Tl3UF8", "space_group": "I4/mmm", "property": "refractive index and optical absorption", "method": {"name": "r²SCAN+U by independent particles, moved to HSE06's gap, without excitons, local fields, phonons or spin–orbit coupling", "program": "dft", "known_error": "We have no test on magnets, and in our tests on 54 other crystals with direct gaps over 1.2 eV, it missed the refractive index measured below the gap by 3% on average."}, "notes": ["In a magnet one shift for all transitions is crude, and those within an ion's own shell, which colour many such crystals, are missing. With Tl and uranium, spin–orbit coupling could lower the edge by anything from almost nothing to about 1.2 eV, and no value from this spectrum is corrected for that. If p, d or f levels of Tl and uranium form a band edge, spin–orbit coupling mixes them, which can brighten a weak or forbidden transition, though not one that parity forbids, and can shrink the spread between polarisations. r²SCAN+U misplaces the f levels of uranium, so the transitions from or to them are unreliable.", "Spin–orbit coupling, which is left out, splits a partly filled f shell, and may change the gap and this spectrum markedly.", "The onsets share the error of HSE06's gap. We have no test on such magnets, and in our tests on four magnetic dioxides of actinides HSE06 missed the measured gap by 0.3 eV on average.", "Coordinates of k are in the reciprocal axes of the conventional cell.", "The remaining notes are on the crystal's structure and ground state.", "The ground state's moments on uranium are the spins alone, without the orbital moments that spin–orbit coupling brings. The real moments on uranium, and their order, may be quite different, or they may vanish.", "In our tests on UO₂, CeO₂ and CeF₃, the gap in r²SCAN+U was about 1 to 3 eV too narrow (against the measured gaps in Chen and Kaltsoyannis, J. Phys. Chem. C 126, 11426, 2022; Lukens et al., Chemical Science, 2023; and Itoh et al., Journal of Luminescence, 2009).", "With spin–orbit coupling a gap in r²SCAN+U is usually too narrow, so it needn't be nearer the real one than the gap without.", "r²SCAN+U can choose the wrong magnetic order, or give one to a crystal that really has none."], "caution": "Some of these results are doubtful; see the notes after them.", "values": {"refractive_index_at_long_wavelengths": 1.76, "electronic_permittivity": 3.11, "refractive_index_at_589_nm": 1.8, "refractive_index_at_589_nm_by_polarisation": {"across c": 1.81, "along c": 1.8}, "birefringence_at_long_wavelengths": 0.01, "birefringence_at_589_nm": 0.012, "abbe_number": 23, "onset_of_direct_absorption_at_1_per_μm_eV": 3.03, "onset_above_band_gap_eV": 0.1, "onset_of_direct_absorption_at_10_per_μm_eV": 4.05, "direct_absorption_at_589_nm_per_μm": 0, "efficiency_of_an_ideal_solar_cell_0.5_μm_thick_by_direct_absorption_percent": 1.8}, "structure": {"cell": {"a": 6.148, "c": 12.18}, "sites": [["Tl", "2a", 0, 0, 0], ["Tl", "4d", 0, 0.5, 0.25], ["U", "2b", 0, 0, 0.5], ["F", "16m", 0.2069, 0.2069, 0.3953]], "relaxed_in": "r²SCAN+U (U = 1 eV on uranium)", "starting_structure": "a calculated one, made by putting other elements into a structure from the Materials Project or the Crystallography Open Database and relaxing it with the learned potential PET-OMat"}, "ground_state": {"method": "r²SCAN+U", "program": "dft", "energy_above_hull_meV_per_atom": 4, "magnetic_order": "ferromagnetic", "kind_of_order_is_decided_in_this_method": false}, "notes_on_the_results": {"notes": ["Every transition is moved up by 1.46 eV, which makes the least direct gap 2.98 eV, as in HSE06. The band gap in HSE06 is 2.93 eV, and without phonons nothing is absorbed between the two.", "The transition across r²SCAN+U's least direct gap, at the zone-boundary point k = (0.5, 0, 0.5), is forbidden or nearly so: its Kane energy 2|p|²/m is under 0.01 eV. No transition at that point up to 3.0 eV higher has a mean Kane energy of 1 eV.", "Some polarisation reaches 1 per μm at 3.01 eV, but from 3.20 to 3.82 eV none does, and only at 3.91 eV do they all. By axis, it is first reached at 3.02 eV across c and 3.82 eV along c. In between, the strongest absorption falls back to 0.00 per μm, at 3.49 eV.", "Up to 10 eV, the mean ε₂, smoothed by 0.1 eV, has 6 peaks, of which the lowest in energy and the most prominent are 1.3 at 4.2 eV, 1.9 at 4.9 eV, 4.0 at 8.1 eV and 4.5 at 9.5 eV.", "Sunlight (AM1.5G) offers 2.3 mA/cm² above the band gap of 2.93 eV, of which a film 500 nm thick on a mirror, with no reflection at its front, absorbs 0.7. With only the radiative loss of a perfect absorber with that gap, a film's efficiency would be 1.8%.", "The order of its spins splits polarisations that the given structure makes alike, so the spread of the onsets is unsure, and the birefringence may owe something to that order.", "A weaker band lies below the main absorption, and the onset at 1 per μm may be either's.", "The remaining notes are on the crystal's structure and ground state.", "The magnetic order is undecided, since the lowest states are too close to rank with confidence.", "The gap depends on the order: in r²SCAN+U and on the same k-points, another state, with opposed spins and no net moment, has a gap that is 0.12 eV wider."]}, "run_times": {"this_property": ["HSE06 single point with band energies, 2 runs (12 atoms, 32 k-points, bands at 3 k-points, spin-polarised): 1.9 to 2.5 min each on 16 vCPUs (Intel Xeon).", "PBEsol+U single point, 2 runs (12 atoms, 16 k-points, spin-polarised): 9 to 10 s each on 4 vCPUs (Intel Xeon).", "PBEsol+U search for the lowest filling of the orbitals (12 atoms, 16 k-points, spin-polarised, light settings): 36 s on 4 vCPUs (Intel Xeon).", "r²SCAN+U single point with independent-particle optics, 2 runs (12 atoms, 6×6×6 k-mesh, spin-polarised): 31 s (1 k-point for the optics, 32 empty bands) and 5.8 min (58 empty bands, k·p interpolation between the k-points) on 16 vCPUs (Intel Xeon).", "Together these used 2.9 vCPU-hours."]}}